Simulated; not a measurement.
{"formula": "Th5Pb3", "space_group": "P6_3/mcm", "property": "optical response and colour of a metal", "method": {"name": "r²SCAN", "program": "dft", "known_error": "In our tests on 21 metals, its reflectance near 633 nm missed the measured one by 4 percentage points in the median, but by 19 to 28 in copper, TiN and AuAl₂, and in an earlier test by 38 in VN."}, "notes": ["The spectrum is that of independent particles, without local fields or spin–orbit coupling. The free electrons' damping isn't calculated, but taken as 0.1 eV. The transitions between bands are smeared by 0.1 eV, and their lifetimes, which would smooth peaks and dips, are left out.", "A reflectance is a flat surface's at normal incidence, and the colour is that of its mirror reflection in daylight. They and ε are means over polarisations. The film is free-standing and has that mean ε, and the sunlight is AM1.5G. The sphere is far smaller than the wavelength, and a value for a range is a mean over photon energy.", "The lowest plasmon is taken as the first energy at which ε₁ rises through zero with an ε₂ under 2, or under 5 if that zero is sharp. The strongest peak of energy loss can lie far higher. Over 8 eV ε₁ often grazes zero, so the plasmon can be many eV wide, and another zero could have counted. Its energy hasn't been tested against measurement."], "structure": {"cell": {"a": 9.545, "c": 6.528}, "sites": [["Th", "4d", "1/3", "2/3", 0], ["Th", "6g", 0.2548, 0, 0.25], ["Pb", "6g", 0.6141, 0, 0.25]], "relaxed_in": "r²SCAN", "starting_structure": "a calculated one from the Materials Project"}, "values": {"unscreened_plasma_energy_of_free_electrons_eV": 2.79, "least_unscreened_plasma_energy_over_polarisations_eV": 2.22, "polarisation_of_plasmon_and_onset": "along c", "lowest_plasmon_eV": 12.25, "interband_onset_eV": null, "reflectance_percent": {"450 nm": 53, "550 nm": 56, "633 nm": 56, "650 nm": 56}, "permittivity_at_633_nm": {"ε1": 0.14, "ε2": 23}, "interband_ε2": {"0.5 eV": 46, "0.75 eV": 38, "1 eV": 39, "1.25 eV": 33, "1.5 eV": 28, "2 eV": 23, "3 eV": 13, "5 eV": 9.0}, "colour_CIELAB": {"L*": 79, "a*": 0, "b*": 3, "C*": 3}, "sunlight_absorbed_by_an_opaque_piece_percent": 43, "daylight_through_a_10_nm_film_percent": 21, "width_of_hyperbolic_range_eV": 0.0, "absorption_of_a_small_sphere_in_water_um2_per_um3": {"400 to 700 nm": 15, "700 to 1350 nm": 4.4}, "mean_interband_ε2_from_800_to_2500_nm": 36}, "ground_state": {"method": "r²SCAN", "program": "dft", "energy_above_hull_meV_per_atom": 30, "magnetic_order": "none"}, "notes_on_the_results": {"notes": ["The free electrons' plasma energy is 2.79 eV (2.2 across c and 3.7 along c). The plasmon is given for light polarised along c, where the crystal conducts best. That polarisation's ε₁ first rises through zero at 0.82 eV, but with an ε₂ of 36 that is too damped to count as a plasmon. The lowest zero that is sharp, or has little loss, is the plasmon at 12.25 eV.", "For light polarised along c, the ε₂ of the transitions between bands is already over 1 at 0.3 eV, the lowest energy that is looked at, so no onset is given. A clear window, in which it stays under 1 just above the plasmon, is looked for only where the plasmon lies under 5 eV.", "At 633 nm, by axis, ε is 0.51 + 23i across c and −0.58 + 23i along c.", "The absorption of a small sphere of it in water has no strong, clear peak between 0.5 and 5 eV, but rises to 50 μm² per μm³ by 5 eV. The sphere's plasmon needs ε₁ near −3.5 and a small ε₂.", "From 5.03 eV to 5.56 eV, ε₁ is negative for one polarisation and positive for another, and that is the widest of several such stretches. But to count as hyperbolic it has to be larger in size than ε₂ in both, and no such range is 0.05 eV wide. Within that stretch it comes nearest at 5.16 eV, where ε is −1.4 + 10i across c and 1.1 + 8.4i along c."]}, "run_times": {"this_property": ["r²SCAN single point with independent-particle optics (16 atoms, 175 k-points, 361 bands, k·p interpolation between the k-points): 6.1 min on 4 vCPUs (AMD EPYC)."]}}